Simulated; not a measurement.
{"formula": "NaLaSiS4", "space_group": "P2_1", "property": "spin–orbit splittings at the band edges", "method": {"name": "r²SCAN with spin–orbit coupling", "program": "dft", "known_error": "In our tests on 11 semiconductors with no atom heavier than tellurium, r²SCAN's split-off energies were typically 5% under the measured ones (in Carrier and Wei, arXiv:cond-mat/0403409), while its gaps are usually too narrow, and its spin splittings have had only one test against measurement (Sakano et al., arXiv:1205.3005)."}, "notes": ["The bands, and so the gap, were made self-consistent with spin–orbit coupling, with no atom moved.", "Coordinates of k are in the reciprocal axes of the conventional cell.", "The remaining notes are on the crystal's structure and ground state.", "The gap in r²SCAN is typically 20 to 30% too narrow, by our tests."], "structure": {"cell": {"a": 6.557, "b": 6.665, "c": 8.042, "beta": 105.15}, "sites": [["Na", "2a", 0.2461, 0, 0.4451], ["La", "2a", 0.273, 0.9697, 0.9473], ["Si", "2a", 0.2729, 0.4414, 0.2002], ["S", "2a", 0.0672, 0.4202, 0.3593], ["S", "2a", 0.1095, 0.4118, 0.9337], ["S", "2a", 0.4616, 0.7054, 0.2402], ["S", "2a", 0.4958, 0.7097, 0.7487]], "relaxed_in": "r²SCAN", "starting_structure": "a guess, made by putting other elements into another crystal's structure, and relaxing or resizing it with learned potentials"}, "values": {"r²SCAN_gap_without_the_coupling_eV": 3.17, "r²SCAN_gap_with_the_coupling_eV": 3.17, "valence_top_at": "near k = (0.38, 0, 0.35)", "conduction_bottom_at": "near k = (0.46, 0, −0.04)", "valence_spin_splitting_meV": 11, "valence_spin_splitting_coefficient_α_eV_Å": "under 0.05", "conduction_spin_splitting_meV": 1, "conduction_spin_splitting_coefficient_α_eV_Å": "under 0.05"}, "ground_state": {"method": "r²SCAN", "program": "dft", "energy_above_hull_meV_per_atom": 0, "magnetic_order": "none"}, "notes_on_the_results": {"notes": ["Without the coupling, neither edge is a threefold level that lies clear of the other bands, so no split-off energy is given.", "Spins at the valence edge: the band's two branches lie 11 meV apart. The edge lies 0.192 Å⁻¹ from the zone-boundary point k = (0.5, 0, −0.5), where time reversal makes them meet, and 10 meV higher than the band there. Near that point they have no splitting that is linear in k, or one with a coefficient under 0.05 eV Å. The fit gives about 0.049, which is too small to be resolved here.", "Spins at the conduction edge: the band's two branches lie 1.4 meV apart. The edge lies 0.060 Å⁻¹ from the zone-boundary point k = (0.5, 0, 0), where time reversal makes them meet, and under 1 meV lower than the band there. Near that point they have no splitting that is linear in k, or one with a coefficient under 0.05 eV Å. The fit gives about 0.022, which is too small to be resolved here."]}, "run_times": {"this_property": ["r²SCAN+SOC single point with band energies (14 atoms, 30 k-points, with a search for the band edges over many further k-points): 60 s on 16 vCPUs (AMD EPYC)."]}}